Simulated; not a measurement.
{"material": "amorphous La₅₄Al₄₆ oxynitride with 28% N", "family": "amorphous high-κ oxides", "design": {"base": "Al", "second": "La", "second_percent": 54, "third": null, "third_percent": 0, "fourth": null, "fourth_percent": 0, "nitrogen": 28}, "nominal_atomic_percent": {"Al": 19.86, "La": 23.32, "N": 15.91, "O": 40.91}, "method": "The learned potential PET-MAD-S 1.6 cooled 6 melts of about 103 atoms (starting temperature 3600 to 4200 K) at 79 to 92 K/ps, with its pressure corrected to DFT's, to 45% of their starting temperature, and then to 300 K in a few ps. r²SCAN+rVV10 then relaxed each glass's atoms and volume at 0 K. Springs kept the hot anions from pairing. So fast a quench leaves more disorder than a real glass has, and the composition may really crystallise or unmix. VASP then calculated the cells in r²SCAN+rVV10 at one k-point, without spin. A cell counts as relaxed if no force is over 0.15 eV/Å. A learned potential proposes how the ions follow a strain or a field, and directions in which it slides are pinned. That can leave one cell's modulus a fifth too high. The moduli are Voigt's averages, an upper bound. Neighbours are counted within 1.32 times the cation's usual distance to its three nearest anions, and their means are over the cations. The mean bond length averages each kind of bond's median. The formation energy is from the elements' crystals and molecules, whose runs had their own cutoff and k-meshes, with no correction. The electrons' responses are plain r²SCAN's. The spectrum is of independent electrons on a finer mesh, with the empty bands raised by HSE06's shift. Tauc's line is fitted where α is 30,000 to 200,000 per cm, and no gap is given where it ends well below the cells' lowest transitions. The index is at 633 nm, from ε∞ in a finite field, with that spectrum's dispersion.", "check_against_measurements": {"summary": "Against measurements on dense films and bulk glasses of oxides and oxynitrides, this method's mean error, and its root-mean-square error in a change, were: density 1% low and 5% (45 cases); Young's modulus 18% low and 21% (29 cases); index 1% high and 3% (34 cases); dielectric constant κ 3% low and 37% (76 cases); Tauc gap 13% low and 23% (31 cases, and 1 with no value). Over amorphous materials of all sorts, they were 1% high and 2% for 50 bond lengths, and 1% high and 13% for 53 coordination numbers. No formation energy or thermal conductivity was compared.", "properties": {"density": {"bar": "met", "least_change_taken_as_resolved": "12%"}, "Young's modulus": {"bar": "missed, with an error in a change of 21% (23% among films), against a bar of 11% and 64% for predicting no change", "least_change_taken_as_resolved": "26%"}, "refractive index": {"bar": "missed, with an error in a change of 4.1% among films, against a bar of 3.5% and 19% for predicting no change", "least_change_taken_as_resolved": "7%"}, "dielectric constant κ": {"bar": "missed, with an error in a change of 37% (45% among films), against a bar of 15% and 90% for predicting no change", "least_change_taken_as_resolved": "57%"}, "Tauc gap": {"bar": "missed, with an error in a change of 23%, against a bar of 9% and 39% for predicting no change", "least_change_taken_as_resolved": "26%"}, "mean bond length": {"bar": "missed, with an error in a change of 2.7% among films, against a bar of 2% and 22% for predicting no change", "least_change_taken_as_resolved": "4%"}, "mean coordination number": {"bar": "missed, with an error in a change of 13% (15% among films), against a bar of 10% and 69% for predicting no change", "least_change_taken_as_resolved": "17%"}}}, "known_limit": "In the comparison with measurements, five of nine films with much La or Zr had a calculated κ of 1.6 to 1.8 times the measured one, though two of LaLuO₃ had a third too little. So a rise in κ that comes from adding either may not be real.", "density_g_per_cm3": {"mean": 5.175, "standard_error": 0.027, "cells": 6}, "youngs_modulus_gpa": {"mean": 99.033, "standard_error": 3.326, "cells": 6}, "refractive_index": {"mean": 2.101, "standard_error": 0.014, "cells": 4}, "static_dielectric_constant": {"mean": 20.201, "standard_error": 0.386, "cells": 4}, "tauc_gap_ev": {"mean": 3.662, "standard_error": 0.057, "cells": 4}, "mean_coordination": {"mean": 5.342, "standard_error": 0.034, "cells": 6}, "mean_bond_length_angstrom": {"mean": 2.271, "standard_error": 0.004, "cells": 6}, "formation_energy_ev_per_atom": {"mean": -2.883, "standard_error": 0.007, "cells": 6}, "reuss_lower_bound_on_youngs_modulus_gpa": 91.97, "neighbours": {"Al": {"N": {"number": 1.566, "median_distance_angstrom": 1.856}, "O": {"number": 2.5, "median_distance_angstrom": 1.792}}, "La": {"N": {"number": 1.639, "median_distance_angstrom": 2.524}, "O": {"number": 4.785, "median_distance_angstrom": 2.51}}, "N": {"Al": {"number": 1.949, "median_distance_angstrom": 1.856}, "La": {"number": 2.408, "median_distance_angstrom": 2.524}}, "O": {"Al": {"number": 1.21, "median_distance_angstrom": 1.792}, "La": {"number": 2.734, "median_distance_angstrom": 2.51}}}, "spectrum": {"note": "Near and below the gap it includes the defect states that so fast a quench leaves.", "photon_energy_ev": [2.7, 3.2, 3.7, 4.2, 4.7, 5.2, 5.7, 6.2, 6.7], "epsilon_2": [0.0, 0.0, 0.039, 0.373, 1.052, 1.923, 2.636, 3.007, 3.499]}, "notes_on_the_results": {"remarks": ["HSE06's highest filled and lowest empty levels at Γ, which may be a defect's, lie 3.39, 3.26, 3.59, 3.42 eV apart in the cells. It puts the six levels on each side of the gap 0.89 eV further apart, on average, than r²SCAN does.", "Tauc's line is fitted to the cells' mean r²SCAN spectrum of independent electrons, raised by that much, where α is 30,000 to 200,000 cm⁻¹. α first reaches 10,000 cm⁻¹ at 3.95 eV and 100,000 cm⁻¹ at 4.70 eV.", "The cells' own indices are 2.076, 2.123, 2.128, 2.076, and those cells' mean density is 5.183 g/cm³."]}, "run_times": ["melt and quench on the learned potential PET-MAD-S 1.6 (with VASP's single points, to correct its pressure), 6 runs (102 to 104 atoms): 7,485 to 7,653 s each on 4 vCPUs (AMD EPYC).", "r²SCAN+rVV10 relaxation in VASP, 6 runs (102 to 104 atoms): 748 to 1,532 s each on 16 vCPUs (AMD EPYC).", "r²SCAN response to a field in VASP, 4 runs (102 to 104 atoms): 1,927 to 4,958 s each on 16 vCPUs (AMD EPYC, Intel Xeon).", "r²SCAN+rVV10 force constants in VASP, 4 runs (102 to 104 atoms): 921 to 1,756 s each on 16 vCPUs (AMD EPYC).", "r²SCAN+rVV10 elastic constants in VASP, 6 runs (102 to 104 atoms): 1,694 to 3,883 s each on 16 vCPUs (AMD EPYC).", "HSE06 levels in VASP, 4 runs (102 to 104 atoms): 271 to 539 s each on 16 vCPUs (AMD EPYC, Intel Xeon).", "r²SCAN optical spectrum in VASP, 4 runs (102 to 104 atoms): 911 to 1,494 s each on 16 vCPUs (AMD EPYC, Intel Xeon)."]}